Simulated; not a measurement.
{"material": "amorphous Nb₇₆Hf₂₄ oxide", "nominal_atomic_percent": {"Hf": 7.1, "Nb": 22.49, "O": 70.41}, "how_its_cells_were_made": "The learned potential PET-MAD-S 1.6 cooled 6 melts of about 98 atoms (starting temperature 3500 to 4000 K) at 78 to 89 K/ps, with its pressure corrected to DFT's, to 45% of their starting temperature, and then to 300 K in a few ps. VASP, in r²SCAN+rVV10 without spin, then relaxed each glass's atoms and volume at 0 K. Springs kept the hot anions from pairing. So fast a quench leaves more disorder than a real glass has, and the composition may really crystallise or unmix.", "cell": "Number 2 of 6. One cell's values scatter about the glass's.", "atoms_in_the_cell": {"Hf": 7, "Nb": 22, "O": 69}, "structure": {"method": "A learned potential's quench, last relaxed in r²SCAN+rVV10 by our DFT code.", "cubic_cell_side_angstrom": 11.151, "positions_angstrom": {"Hf": [[3.85, 8.29, 1.71], [7.1, 3.05, 7.47], [7.65, 9.04, 0.84], [8.61, 10.9, 9.37], [7.81, 6.12, 6.01], [2.66, 7.51, 9.67], [7.72, 9.15, 4.61]], "Nb": [[1.36, 3.14, 9.76], [1.66, 0.6, 3.4], [4.15, 3.18, 4.1], [2.52, 5.64, 6.51], [9.08, 1.63, 4.75], [9.98, 10.39, 2.75], [10.73, 5.67, 10.48], [3.67, 2.03, 6.98], [3.01, 5.16, 1.43], [2.34, 9.75, 6.63], [2.23, 11.0, 0.2], [5.27, 6.06, 8.33], [7.31, 5.42, 0.11], [6.43, 11.11, 6.91], [7.02, 4.29, 3.6], [10.91, 9.04, 9.29], [9.26, 2.71, 9.86], [4.57, 7.07, 4.51], [10.65, 7.88, 5.91], [5.0, 9.78, 10.03], [0.32, 7.19, 2.46], [10.64, 4.1, 7.15]], "O": [[7.58, 1.48, 6.09], [8.71, 7.93, 5.99], [4.54, 6.27, 6.53], [3.35, 6.73, 0.27], [7.79, 7.08, 0.73], [7.93, 3.59, 10.83], [0.47, 11.05, 1.93], [2.16, 10.71, 4.76], [5.25, 10.3, 8.19], [2.86, 6.16, 4.74], [4.66, 7.98, 9.23], [10.06, 2.65, 6.05], [2.78, 0.39, 7.28], [7.92, 10.25, 7.51], [9.56, 1.07, 10.58], [3.9, 3.73, 2.21], [9.86, 9.26, 4.4], [11.08, 6.94, 4.25], [0.39, 4.95, 8.79], [1.9, 8.99, 8.41], [10.61, 6.03, 1.19], [10.77, 0.86, 3.99], [10.69, 3.72, 10.86], [8.75, 10.7, 1.44], [2.92, 11.03, 1.99], [3.18, 9.17, 10.99], [5.43, 1.69, 7.55], [5.6, 4.23, 8.17], [1.85, 8.2, 2.22], [8.07, 5.74, 3.99], [7.25, 4.16, 5.83], [3.94, 0.18, 10.37], [6.9, 6.63, 7.77], [5.8, 5.72, 10.32], [1.67, 1.62, 10.81], [4.25, 6.48, 2.53], [8.51, 2.91, 3.58], [6.4, 7.42, 5.05], [1.6, 5.48, 2.44], [5.55, 8.97, 0.71], [2.07, 4.46, 10.97], [2.64, 2.97, 8.43], [8.37, 11.14, 4.04], [7.44, 8.81, 2.78], [4.43, 8.68, 3.59], [10.44, 7.89, 7.91], [1.15, 4.23, 6.32], [0.54, 9.41, 6.13], [6.15, 10.24, 5.37], [10.42, 10.6, 8.48], [3.56, 8.63, 6.02], [3.1, 5.95, 8.47], [5.82, 2.57, 3.75], [6.78, 4.66, 1.78], [4.06, 1.51, 5.23], [10.3, 8.61, 1.98], [0.83, 10.06, 10.66], [10.99, 2.55, 8.63], [9.8, 5.64, 6.41], [7.86, 1.57, 8.78], [5.28, 4.97, 4.21], [1.19, 6.88, 6.58], [8.79, 3.87, 8.2], [6.9, 10.23, 10.31], [0.68, 7.3, 10.24], [3.6, 3.77, 5.97], [9.28, 9.1, 10.32], [9.0, 5.85, 10.05], [2.31, 2.3, 3.57]]}}, "density": {"method": "The volume that VASP's r²SCAN+rVV10 gave after the learned potential's quench.", "known_error": "It was 4% from the measured density (root mean square) in 45 oxide glasses and dense films.", "g_per_cm3": 5.27}, "thermal_conductivity": {"method": "Calculated by the harmonic theory of Allen and Feldman, in r²SCAN+rVV10 without spin, by our plane-wave PAW DFT code. That relaxed the cell's atoms again at its volume, to 0.003 eV/Å, and found its force constants by perturbation theory, at 500 eV and Γ. They were interpolated to 4×4×4 wavevectors, with the long-ranged forces of the Born charges. A mode's diffusivity sums its couplings to the others by the heat flux, and we gave that sum's delta function a Gaussian's standard deviation of 1.2 meV, which is four spacings of the lower half of the modes. The modes have Bose–Einstein statistics, and the structure is frozen at every temperature. Anharmonicity, the long free paths of sound waves, any electrons' heat and a film's interfaces are left out.", "known_error": "It usually reads low, and it failed its check on films. For about 55 bulk oxide glasses at room temperature, it gave a median 0.8 of the measured value, and 0.65 to 1.1 for eight in ten. About a quarter of those were measured as diffusivities, which we multiplied by our own heat capacities. For 19 oxide and nitride films the median was 0.8 too, but that range was 0.5 to 1.6, and it predicted the changes between one laboratory's films no better than assuming none. In–Zn and In–Ga–Zn oxides read 0.45 to 0.75, and no oxide of Hf or Zr could be checked. Other temperatures are nearly unchecked, and the cold values can be much lower still, as Si₃N₄'s was at 100 K.", "at_300_k_w_per_m_k": 0.74, "along_x_y_and_z_at_300_k_w_per_m_k": [0.7, 0.742, 0.778], "by_temperature_w_per_m_k": {"100 K": 0.363, "150 K": 0.502, "200 K": 0.606, "250 K": 0.683, "300 K": 0.74, "400 K": 0.814, "500 K": 0.857, "600 K": 0.884}}, "dielectric_response": {"method": "Perturbation theory in r²SCAN+rVV10 by our DFT code, on a shifted 2×2×2 mesh, with the ions' part from the harmonic modes at Γ. One soft mode can dominate that part in a cell.", "known_error": "These weren't themselves checked against measurements. In 356 oxide cells both constants were a median 2% above those of a method in VASP, whose static constant erred by about 25% against measured oxides. That one was 1.6 to 1.8 times too high for five of nine films with much La or Zr, and only 0.4 to 0.6 of the four highest measured constants, those of Nb₂O₅, SrTa₂O₆, LaLuO₃ and a bismuth borate.", "electronic_dielectric_constant": 4.47, "static_dielectric_constant": 20.4, "mean_born_charges_e": {"Hf": 5.33, "Nb": 6.09, "O": -2.48}}, "run_times": ["r²SCAN+rVV10 relaxation, perturbation theory with a field and Allen–Feldman sums in our DFT code (98 atoms): 671 s on 16 vCPUs (AMD EPYC)."]}